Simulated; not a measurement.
{"formula": "NbCo3Ga2", "space_group": "P4/mmm", "property": "magnetic moments under pressure", "method": {"name": "r²SCAN, from cells of slightly less and more volume with the shape and atoms relaxed, at 0 K", "program": "dft", "known_error": "In our tests of r²SCAN on three strongly magnetic metals, the net moment's fall with pressure was within 12% of the measured one in two of them, but three times too small in YFe₂, and in 29 crystals whose d ln m/d ln V was 1 or more, another meta-GGA found no magnetic order in half, and typically differed by a factor of two in the rest."}, "notes": ["The remaining notes are on the crystal's structure and ground state.", "r²SCAN puts the magnetic metals Cr, Fe and Co too low in energy beside many of their compounds, so one that has been made can seem unstable, most of all where that element is among its competing phases.", "r²SCAN can give a metal moments that are too large, or that the real one lacks, and can choose the wrong order."], "values": {"log_moment_slope_with_log_volume": 3.19, "hydrostatic_bulk_modulus_GPa": 156}, "structure": {"cell": {"a": 2.852, "c": 9.355}, "sites": [["Nb", "1a", 0, 0, 0], ["Co", "1d", 0.5, 0.5, 0.5], ["Co", "2h", 0.5, 0.5, 0.1877], ["Ga", "2g", 0, 0, 0.3431]], "relaxed_in": "r²SCAN", "starting_structure": "a guess, made by putting other elements into a known structure and scaling its cell"}, "ground_state": {"method": "r²SCAN", "program": "dft", "energy_above_hull_meV_per_atom": 114, "magnetic_order": "antiferromagnetic"}, "notes_on_the_results": {"notes": ["With 2% less and more volume (steps of 0.02 in ln V), and the shape and atoms relaxed, in the same magnetic order, the pressure changes by +3.29 and −2.97 GPa, which is a bulk modulus of 156 GPa. Each 1% of volume changes a by 0.42% and c by 0.16%.", "The integral of the spin density's size, which is 0.66 μB per atom, changes by −6.45% when squeezed and by +6.29% when stretched, so d ln m/d ln V is 3.19."]}, "run_times": {"this_property": ["r²SCAN relaxation in a fixed cell, 7 runs (12 atoms, 576 k-points, spin-polarised): from 19 s (1 step) to 43 s (4 steps) on 16 vCPUs (AMD EPYC), summing to 3.8 min."]}}